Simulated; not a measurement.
{"formula": "Cs3Y3ZrSe8", "space_group": "R-3m", "property": "band gap", "method": {"name": "HSE06, without phonons or spin–orbit coupling, but for the values that name the coupling", "program": "dft", "known_error": "In our tests on 150 semiconductors to which it gave 1 to 4 eV, HSE06 missed the measured gap by 0.3 eV on average, and was up to about 1 eV too narrow in ionic ones."}, "notes": ["The change that spin–orbit coupling makes to the gap is from HSE06 made self-consistent with it.", "In our tests on 16 gaps under 4 eV, HSE06 with the coupling was 0.2 eV narrower than measured on average, and it can be 1 eV narrower in an ionic crystal."], "values": {"band_gap_eV": 2.17, "gap_type": "direct", "valence_top_at": "Γ", "conduction_bottom_at": "Γ", "least_direct_gap_eV": 2.17, "band_gap_with_spin_orbit_eV": 2.01, "least_direct_gap_with_spin_orbit_eV": 2.01}, "structure": {"cell": {"a": 8.212, "c": 25.378}, "sites": [["Cs", "9d", 0.5, 0, 0.5], ["Y", "9e", 0.5, 0, 0], ["Zr", "3a", 0, 0, 0], ["Se", "6c", 0, 0, 0.2712], ["Se", "18h", 0.1593, 0.8407, 0.0605]], "relaxed_in": "r²SCAN+rVV10", "starting_structure": "a calculated one from the Alexandria database"}, "ground_state": {"method": "r²SCAN+rVV10", "program": "dft", "energy_above_hull_meV_per_atom": 5, "band_gap_eV": 1.69, "magnetic_order": "none"}, "run_times": {"this_property": ["HSE06 single point with band energies, 2 runs (15 atoms): 19 s (16 k-points, bands at 2 k-points) and 39 s (25 k-points, bands at 3 k-points) on 16 vCPUs (Intel Xeon).", "r²SCAN+SOC single point with band energies (15 atoms, 16 k-points, with a search for the band edges over many further k-points): 12 s on 16 vCPUs (Intel Xeon).", "HSE06+SOC single point (15 atoms, 16 k-points): 82 s on 32 vCPUs (Intel Xeon).", "r²SCAN single point, 2 runs (15 atoms): 12 s (25 k-points) and 23 s (108 k-points) on 4 vCPUs (Intel Xeon).", "r²SCAN single point with band energies (15 atoms, 25 k-points, bands at 28 k-points): 11 s on 16 vCPUs (Intel Xeon).", "r²SCAN single point with band energies (15 atoms, 25 k-points, bands at 3 k-points): 13 s on 4 vCPUs (Intel Xeon).", "Together these used 69 vCPU-minutes."]}}